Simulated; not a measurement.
{"formula": "Sr2(SO3)(SO4)", "space_group": "Cm", "property": "piezoelectric response", "method": {"name": "r²SCAN, from the Berry phases and stresses of strained cells, the Born charges and the vibrations at Γ, at 0 K", "program": "dft", "known_error": "In our tests of r²SCAN on three crystals like wurtzite, d₃₃ was 2 to 20% from the measured one, and a soft crystal's coefficients, or those whose electrons' and atoms' parts largely cancel, can be much further off."}, "notes": ["The coefficients are the independent ones of one domain, in Voigt's notation, with x along a and y in the plane of a and b. e is for a held strain, and d for a free crystal. Both change sign in the inverted crystal.", "The remaining notes are on the crystal's structure and ground state.", "The gap in r²SCAN is typically 20 to 30% too narrow, by our tests."], "caution": "Some of these results are doubtful; see the notes after them.", "values": {"largest_longitudinal_e_C_per_m2": 0.29, "largest_longitudinal_d_pC_per_N": null, "largest_shear_d_pC_per_N": null, "size_of_hydrostatic_d_pC_per_N": 5.1, "largest_longitudinal_g_mV_m_per_N": null, "largest_thickness_coupling_k2_percent": 2.0, "largest_shear_thickness_coupling_k2_percent": null, "largest_clamped_film_e31f_C_per_m2": null, "largest_harvesting_figure_GPa": null, "e_C_per_m2": {"e11": 0.1, "e12": 0.02, "e13": 0.05, "e15": -0.05, "e24": -0.15, "e26": 0.06, "e31": -0.06, "e32": -0.22, "e33": -0.19, "e35": 0.09}, "d_pC_per_N": null, "elastic_constants_GPa": {"C11": 59.8, "C12": 18.7, "C13": 18.3, "C22": 86.8, "C23": 32.3, "C33": 69.7, "C44": 38.4, "C55": 29.7, "C66": 7.4, "C15": 3.7, "C25": 14.3, "C35": 8.4, "C46": 12.7}}, "structure": {"cell": {"a": 8.354, "b": 8.654, "c": 4.893, "beta": 111.24}, "sites": [["Sr", "4b", 0, 0.2286, 0], ["S", "2a", 0.2499, 0, 0.6167], ["S", "2a", 0.7433, 0, 0.3843], ["O", "2a", 0.1758, 0, 0.2929], ["O", "2a", 0.4406, 0, 0.7246], ["O", "2a", 0.8534, 0, 0.7093], ["O", "4b", 0.1959, 0.1425, 0.728], ["O", "4b", 0.3, 0.3567, 0.2588]], "relaxed_in": "r²SCAN", "starting_structure": "a calculated one from the Alexandria database"}, "ground_state": {"method": "r²SCAN", "program": "dft", "energy_above_hull_meV_per_atom": 89, "magnetic_order": "none"}, "notes_on_the_results": {"notes": ["The longitudinal e is largest in size along (x, y, z) = (−0.33, 0.61, 0.72), at −0.29 C/m². Of that, +0.10 comes from the electrons with the atoms held, and −0.39 from the atoms' shifts, to which the vibration at 104 cm⁻¹ (81% O and 13% Sr, by kinetic energy) gives −0.23.", "A plate's most nearly longitudinal thickness vibration has a coupling k² of up to 2.0%, with the plate's normal along (x, y, z) = (−0.64, 0.56, 0.52). Along it, the static permittivity with the cell held is 6.7, and the stiffness against stretching is 47 GPa. A shear thickness vibration's k² is too unsure to count as a result, since a small error in the forces would change it by more than a quarter.", "A clamped film's transverse coefficient e₃₁,f is too unsure to count as a result, since a small error in the forces would change it by more than a quarter.", "The strain coefficients d are too unsure to count one by one, since together they would change by more than a quarter with C₁₁, C₂₂, … C₆₆ each 1 GPa stiffer and the vibrations stiffer by their likely error. Most of that change comes from the elastic constants. So stiffened, the largest longitudinal d would be 9.7 pC/N, a plate's largest voltage coefficient g would be 165 mV m/N and the largest shear coefficient would be 22.1 pC/N. The hydrostatic coefficient, which is the polarisation that an equal pressure on all sides gives, is less sensitive, and is 5.1 pC/N in size.", "Without the outer atoms of its molecular groups or complex anions, the crystal is within 0.2 Å of having an inversion centre. So the effect rests on the orientation that those have here.", "Those oversensitive figures came out as follows: the shear k² 6.9%, e₃₁,f 0.24 C/m², e₃₁,f²/ε 0.9 GPa, the largest longitudinal d 16.0 pC/N, a plate's largest g 266.9 mV m/N and the largest shear coefficient 38.6 pC/N."]}, "run_times": {"this_property": ["r²SCAN DFPT Γ-point phonons, permittivity and Born charges with their ground state (11 atoms, 60 k-points, further k-points of its own for the field's response): 26 s on 16 vCPUs (Intel Xeon).", "r²SCAN single point with Berry-phase polarisation, 9 runs (11 atoms, 80 k-points): 14 to 26 s each on 4 vCPUs (Intel Xeon), summing to 3.1 min.", "Together these used 19 vCPU-minutes."]}}